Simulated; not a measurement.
{"formula": "YPaSe4", "space_group": "C2/m", "property": "lattice thermal conductivity", "of": {"temperature_K": 300}, "method": {"name": "the phonons' Boltzmann equation with three-phonon, four-phonon and isotope scattering, and wave-like tunnelling between branches, on forces from r²SCAN+rVV10", "program": "The DFT code, phono3py 4.13 and FourPhonon 1.3, with our own scripts for the force constants", "known_error": "In our test of r²SCAN+rVV10 near 300 K on 14 crystals of layers or chains, and none of molecules, it was typically a factor of 1.4 from the measured value, and mostly too high."}, "notes": ["The crystal is taken as perfectly ordered, and any mixing of its elements on one kind of site, as in a solid solution, would usually lower the conductivity, and greatly if their masses differ widely.", "The conductivity is a mean over directions, for the perfect lattice as it is at 0 K, whether or not that survives to this temperature.", "The force constants were fitted to the forces in 244 randomly displaced supercells, with Born charges found by perturbation theory with r²SCAN.", "Across weak bonds the value is the least sure: in three layered crystals, other random supercells moved it by 11 to 24%, and the ratio of the best direction to the worst by up to 37%.", "The strongest bonds set the cubic forces' share, which says little of a loosely held atom.", "The carriers' medians are weighted by the heat that each mode carries, and that of the free path needn't be the product of the other two. These medians follow whichever modes still carry the heat, so more scattering can raise them.", "The carriers' speed along a direction is only its part that way, and the figures that name no direction are of the mean.", "Branches are counted from the lowest at each wavevector.", "The phonons' mesh has 2,090 wavevectors, and a listed mode's share of the heat is that of all its equivalent wavevectors together. The modes nearest Γ also stand for the longer waves that the mesh misses, so their shares, and those of the lowest frequencies, depend on the mesh.", "Tunnelling between branches is in the conductivity, and is left out of the shares of the heat and of the medians.", "The grains' walls are taken to scatter every phonon. The values by axis within one grain include tunnelling.", "An element's sites are numbered in the order in which the structure lists them.", "Pa is taken as one isotope, and the defects that radioactive decay leaves in a real crystal, which lower its conductivity, are left out.", "Wavevectors q are in the reciprocal axes of the conventional cell.", "The vibrations are calculated without spin–orbit coupling, which can shift them with such heavy atoms.", "The remaining notes are on the crystal's structure and ground state.", "Few compounds of Pa have been made, so a missing competing phase is likelier than usual.", "The gap in r²SCAN+rVV10 is typically 20 to 30% too narrow, by our tests.", "With spin–orbit coupling a gap in r²SCAN+rVV10 is usually too narrow, so it needn't be nearer the real one than the gap without."], "caution": "The crystal's structure or ground state is in some doubt; see the notes after the results.", "structure": {"cell": {"a": 14.247, "b": 4.159, "c": 7.065, "beta": 120.23}, "sites": [["Y", "2a", 0, 0, 0], ["Pa", "2d", 0, 0.5, 0.5], ["Se", "4i", 0.1242, 0, 0.7816], ["Se", "4i", 0.3779, 0, 0.6989]], "relaxed_in": "r²SCAN+rVV10", "starting_structure": "a calculated one from the Alexandria database"}, "values": {"conductivity_W_per_m_K": 6.5, "conductivity_by_axis_W_per_m_K": {"a": 3.4, "b": 9.6, "c": 8.2}, "principal_conductivities_W_per_m_K": [1.7, 8.2, 9.6], "isotopically_pure_conductivity_W_per_m_K": 6.6, "conductivity_in_100_nm_grains_W_per_m_K": 3.7, "conductivity_by_axis_within_one_100_nm_grain_W_per_m_K": {"a": 1.9, "b": 5.5, "c": 4.5}, "frequency_below_which_heat_is_carried_in_100_nm_grains_cm-1": {"50%": 50, "90%": 109}, "percent_of_heat_by_the_lowest_three_branches_in_100_nm_grains": 55, "lattice_thermal_diffusivity_mm2_per_s": 4.9, "isochoric_heat_capacity_MJ_per_m3_K": 1.32, "heat_carriers": {"median_free_path_nm": 61, "median_speed_km_per_s": 2.1, "median_lifetime_ps": 26, "percent_of_heat_capacity_that_carries_half_the_heat": 2.1}, "heat_carriers_along_the_best_direction": {"median_speed_km_per_s": 1.9, "median_lifetime_ps": 22, "percent_of_heat_capacity_that_carries_half_the_heat": 1.4}, "heat_carriers_along_the_worst_direction": {"median_speed_km_per_s": 1.2, "median_lifetime_ps": 58, "percent_of_heat_capacity_that_carries_half_the_heat": 0.33}, "frequency_below_which_heat_is_carried_cm-1": {"50%": 36, "90%": 93}, "percent_of_heat_by_frequency_cm-1": {"0 to 20": 24, "20 to 40": 32, "40 to 60": 17, "60 to 80": 12, "80 to 100": 7, "100 to 120": 2, "120 to 140": 0, "140 to 160": 0, "over 160": 5}, "percent_of_heat_by_branch": {"1": 17, "2": 23, "3": 29, "4": 19, "5": 5, "6": 2, "7 to 18": 5}, "modes_that_carry_the_most_heat": [{"branch": 3, "at": "q = (1/55, 0, 1/11)", "equivalent_wavevectors": 2, "frequency_cm-1": 16, "speed_km_per_s": 3.7, "lifetime_ps": 260, "percent_of_heat": 2.4}, {"branch": 3, "at": "q = (0, 1/19, 0)", "equivalent_wavevectors": 2, "frequency_cm-1": 16, "speed_km_per_s": 3.8, "lifetime_ps": 260, "percent_of_heat": 2.2}, {"branch": 2, "at": "q = (1/55, 1/19, 1/11)", "equivalent_wavevectors": 4, "frequency_cm-1": 14, "speed_km_per_s": 2.3, "lifetime_ps": 280, "percent_of_heat": 1.6}, {"branch": 3, "at": "q = (1/5, 1/19, 0)", "equivalent_wavevectors": 4, "frequency_cm-1": 18, "speed_km_per_s": 3.3, "lifetime_ps": 120, "percent_of_heat": 1.6}, {"branch": 3, "at": "q = (2/11, 0, −1/11)", "equivalent_wavevectors": 2, "frequency_cm-1": 17, "speed_km_per_s": 3.7, "lifetime_ps": 160, "percent_of_heat": 1.5}, {"branch": 2, "at": "q = (2/11, 0, −1/11)", "equivalent_wavevectors": 2, "frequency_cm-1": 10, "speed_km_per_s": 2.3, "lifetime_ps": 400, "percent_of_heat": 1.4}, {"branch": 2, "at": "q = (2/11, 1/19, −1/11)", "equivalent_wavevectors": 4, "frequency_cm-1": 15, "speed_km_per_s": 2.3, "lifetime_ps": 210, "percent_of_heat": 1.2}, {"branch": 2, "at": "q = (0, 1/19, 0)", "equivalent_wavevectors": 2, "frequency_cm-1": 10, "speed_km_per_s": 2.4, "lifetime_ps": 330, "percent_of_heat": 1.1}], "heat_capacity_weighted_anharmonic_linewidth_percent_of_frequency": 0.96, "cubic_forces_at_classical_thermal_displacements_percent_of_harmonic": 19, "four_phonon_percent_of_heat_carrying_phonons_scattering": 11, "tunnelling_percent_of_conductivity": 1}, "ground_state": {"method": "r²SCAN+rVV10", "program": "dft", "energy_above_hull_meV_per_atom": 25, "magnetic_order": "none"}, "notes_on_the_results": {"notes": ["The direction of the lowest principal value lies along the normal to b and c.", "The conductivity would be 18% higher without four-phonon scattering, and 6% lower in the relaxation-time approximation.", "Our own correction for the longest sound waves, which phono3py's mesh samples poorly, gives 8% of the conductivity.", "By the fitted force constants, the lowest optical mode at Γ is 48 cm⁻¹, with 45% of its kinetic energy on Se (28% on Se2 and 17% on Se1), 30% on Y and 25% on Pa; and the lowest mode of the waves that double the cell, at the zone-boundary point q = (1, 0, 0), is 16 cm⁻¹, moving the atoms mostly along c, with 50% of its kinetic energy on Se (26% on Se2 and 23% on Se1), 36% on Pa and 14% on Y. Under 40 cm⁻¹ the fit can be off by tens of cm⁻¹, and can hide a weak instability. A mode can be low because its atoms are heavy, so these shares needn't show which atom is held most loosely.", "A separate calculation of its harmonic spectrum, by frozen waves, found no imaginary mode at its own wavevectors.", "The remaining notes are on the crystal's structure and ground state.", "The crystal lies 25 meV per atom above another structure of this formula, one from our own calculations in space group P-1."]}, "run_times": {"this_property": ["Drawing of randomly displaced supercells: 1 s on 4 vCPUs (AMD EPYC).", "r²SCAN+rVV10 single point, 154 runs: from 5 s (30 atoms, 2×2×2 k-mesh) to 64 s (30 atoms, 32 k-points) on 16 vCPUs, summing to 26 min.", "r²SCAN+rVV10 single point, 94 runs: from 24 s (18 atoms, 12 k-points) to 47 s (24 atoms, 9 k-points) on 4 vCPUs (Intel Xeon), summing to 53 min.", "r²SCAN DFPT permittivity and Born charges with their ground state (6 atoms, 135 k-points, 240-point k-mesh for the field's response in a reduced basis, 400-point k-mesh for the sum of the electric susceptibility): 3.0 min on 16 vCPUs (Intel Xeon).", "phono3py and FourPhonon, phonon Boltzmann transport with three-phonon scattering and randomly sampled four-phonon processes, after a fit of force constants to given forces (6 atoms, 2,090 three-phonon q-points): 5.6 min on 16 vCPUs (AMD EPYC).", "Together these used 13 vCPU-hours."]}}